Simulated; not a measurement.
{"formula": "InGa2Sn3", "space_group": "Pn-3m", "property": "orbital make-up of the electronic states", "method": {"name": "r²SCAN, with Löwdin's projections of the states", "program": "our DFT code", "known_error": "In our tests on 61 crystals, our DFT code and VASP agreed within 0.05 eV on a centre and 1 point on a share nine times in ten, but another choice of orbitals often changes a share by 10 to 60% of itself, and typically moves a centre by 0.1 eV, or by 0.3 for an early metal's d and 0.7 for a metal's p."}, "notes": ["Our DFT code projects the states on free atoms' orbitals, made orthogonal by Löwdin's method, and our own script averages over energy, so counts and shares are approximate.", "A shell's centre is the mean energy of the middle 80% of its filled states, over all its element's atoms, and its marks are the means around their 10% and 90% points. Its count includes its share of the bonds, so a formally empty shell has one too.", "Energies are from the Fermi level, and states are counted down to −17 eV. A shell may have gaps between its marks, so its centre is a mean and needn't be a level. Weight in a distant band can pull a mark far out, and the centre too.", "Densities of states are of both spins, and are converged to about 5%, except beside narrow peaks and in dips. Those at the Fermi level are averaged over about 0.1 eV, so beside a steep edge they take in its tail.", "The rest of the states lies in shells that aren't named, such as most elements' outer s, or in no orbital, as between the atoms.", "These states are calculated without spin–orbit coupling, which would split In 5p and Sn 5p.", "The remaining notes are on the crystal's structure and ground state.", "r²SCAN puts grey tin, the reference for Sn, about 0.1 eV per atom too far below white tin, the metal (against the real difference in Mehl et al., arXiv:2010.07168). So a metal's formation energy can be about 0.1 eV too high for each Sn atom, as our fit to measured intermetallics also finds, with a wide scatter. That changes its energy above the hull only where elemental Sn is a competing phase."], "values": {"filled_shells": {"In 5s": {"electrons_per_atom": 1.3, "centre_eV": -4.72, "lower_mark_eV": -8.9, "upper_mark_eV": -0.9}, "In 5p": {"electrons_per_atom": 1.6, "centre_eV": -3.98, "lower_mark_eV": -9.4, "upper_mark_eV": -0.7}, "Ga 4s": {"electrons_per_atom": 1.2, "centre_eV": -6.29, "lower_mark_eV": -10.1, "upper_mark_eV": -1.7}, "Ga 4p": {"electrons_per_atom": 2.1, "centre_eV": -4.21, "lower_mark_eV": -8.8, "upper_mark_eV": -1.0}, "Sn 5s": {"electrons_per_atom": 1.5, "centre_eV": -6.64, "lower_mark_eV": -10.1, "upper_mark_eV": -1.7}, "Sn 5p": {"electrons_per_atom": 2.2, "centre_eV": -3.29, "lower_mark_eV": -8.2, "upper_mark_eV": -0.6}}, "states_at_the_fermi_level_per_eV_per_atom": 0.49, "mean_states_per_eV_per_atom_in_ranges_from_the_fermi_level": {"−1.5 to 0 eV": 0.43, "−0.3 to 0 eV": 0.49, "0 to 0.3 eV": 0.5, "0 to 1.5 eV": 0.49}, "shares_at_the_fermi_level_percent": {"Sn 5p": 47, "Ga 4p": 15, "Sn 5s": 10, "Ga 4s": 10, "In 5p": 9, "In 5s": 4, "the rest": 3}, "states_at_the_fermi_level_per_eV_per_atom_of_its_element": {"In 5s": 0.12, "In 5p": 0.28, "Ga 4s": 0.15, "Ga 4p": 0.22, "Sn 5s": 0.1, "Sn 5p": 0.47}}, "structure": {"origin_choice": 2, "cell": {"a": 6.819}, "sites": [["In", "2a", 0.25, 0.25, 0.25], ["Ga", "4b", 0, 0, 0], ["Sn", "6d", 0.25, 0.75, 0.75]], "relaxed_in": "r²SCAN", "starting_structure": "a calculated one from the Alexandria database"}, "ground_state": {"method": "r²SCAN", "program": "our DFT code", "energy_above_hull_meV_per_atom": 162, "magnetic_order": "none"}, "notes_on_the_results": {"notes": ["Within 1.5 eV of the Fermi level the density of states, per eV and atom and averaged over about 0.1 eV, is highest (0.60) at +0.60 eV. Within 1.5 eV of the Fermi level it is lowest (0.18) at −0.40 eV."]}, "run_times": {"this_property": ["Our DFT code, r²SCAN single point with density of states (12 atoms, 5×5×5 k-mesh, 10×10×10 k-mesh for the density of states): 40 s on 4 vCPUs (AMD EPYC)."]}}